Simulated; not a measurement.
{"formula": "BaSi2P2", "space_group": "P4_2mc", "property": "refractive index and optical absorption", "method": {"name": "r²SCAN by independent particles, moved to HSE06's gap, without excitons, local fields, phonons or spin–orbit coupling", "program": "dft", "known_error": "In our tests on 54 crystals with direct gaps over 1.2 eV, it missed the refractive index measured below the gap by 3% on average, while Abbe numbers were about a quarter too high, and absorption near the edge was often only half the measured."}, "notes": ["The onsets share the error of HSE06's gap. In our tests on 150 semiconductors to which it gave 1 to 4 eV, HSE06 missed the measured gap by 0.3 eV on average, and was up to about 1 eV too narrow in ionic ones."], "caution": "Some of these results are doubtful; see the notes after them.", "structure": {"cell": {"a": 7.509, "c": 8.347}, "sites": [["Ba", "2a", 0, 0, 0], ["Ba", "2c", 0, 0.5, 0.0302], ["Si", "4e", 0.1671, 0.5, 0.6136], ["Si", "4e", 0.3347, 0.5, 0.3704], ["P", "8f", 0.2382, 0.257, 0.7578]], "relaxed_in": "r²SCAN", "starting_structure": "a guess, made by putting other elements into another crystal's structure, and relaxing or resizing it with learned potentials"}, "values": {"refractive_index_at_long_wavelengths": 3.1, "electronic_permittivity": 9.6, "refractive_index_at_589_nm": 3.76, "refractive_index_at_589_nm_by_polarisation": {"across c": 3.85, "along c": 3.59}, "birefringence_at_long_wavelengths": 0.179, "birefringence_at_589_nm": 0.262, "abbe_number": null, "onset_of_direct_absorption_at_1_per_μm_eV": 2.02, "onset_above_band_gap_eV": 0.69, "onset_of_direct_absorption_at_10_per_μm_eV": 2.33, "direct_absorption_at_589_nm_per_μm": 1.8, "efficiency_of_an_ideal_solar_cell_0.5_μm_thick_by_direct_absorption_percent": 14.0}, "ground_state": {"method": "r²SCAN", "program": "dft", "energy_above_hull_meV_per_atom": 0, "magnetic_order": "none"}, "notes_on_the_results": {"notes": ["Every transition is moved up by 0.37 eV, which makes the least direct gap 1.36 eV, as in HSE06. The band gap in HSE06 is 1.34 eV, and without phonons nothing is absorbed between the two.", "The transition across r²SCAN's least direct gap, at Γ, is forbidden or nearly so: its Kane energy 2|p|²/m is under 0.01 eV. The first transition at that point whose mean Kane energy is 1 eV or more lies 0.85 eV higher.", "Direct absorption that is under 1 per μm, but can still matter in a thick piece, begins at the least direct gap of 1.36 eV.", "Some polarisation reaches 1 per μm at 1.98 eV, and at 2.06 eV all of them do, a spread of 0.08 eV. By axis, it is first reached at 1.98 eV across c and 2.06 eV along c.", "Up to 8 eV, the mean ε₂, smoothed, has a peak of 14 at 5.2 eV.", "Light of 589 nm lies above the direct gap, so the index there is the real part of a complex one, which we haven't tested and which can change fast with the wavelength. The mean index rises by 0.4287 from 656 to 486 nm, for an Abbe number of 6.5, which doesn't count, since the crystal absorbs at or near those wavelengths.", "Sunlight (AM1.5G) offers 35.1 mA/cm² above the band gap of 1.34 eV, of which a film 500 nm thick on a mirror, with no reflection at its front, absorbs 15.0. With only the radiative loss of a perfect absorber with that gap, a film's efficiency would be 14.0%.", "The remaining notes are on the crystal's structure and ground state.", "At its size, the gap in r²SCAN is typically 20 to 40% too narrow, by our tests, and can be under half the real one."]}, "run_times": {"this_property": ["HSE06 single point with band energies (20 atoms, 32 k-points, bands at 2 k-points): 37 s on 16 vCPUs (AMD EPYC).", "r²SCAN single point with independent-particle optics, 2 runs (20 atoms, 5×5×5 k-mesh): 44 s (1 k-point for the optics, 50 empty bands) and 13 min (107 empty bands) on 4 vCPUs (AMD EPYC).", "Together these used 63 vCPU-minutes."]}}